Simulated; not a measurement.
{"formula": "Ni3(AsO4)2", "space_group": "Cmce", "property": "refractive index and optical absorption", "method": {"name": "r²SCAN+U by independent particles, moved to HSE06's gap, without excitons, local fields, phonons or spin–orbit coupling", "program": "dft", "known_error": "We have no test on magnets, and in our tests on 54 other crystals with direct gaps over 1.2 eV, it missed the refractive index measured below the gap by 3% on average."}, "notes": ["In a magnet one shift for all transitions is crude, and those within an ion's own shell, which colour many such crystals, are missing.", "The onsets share the error of HSE06's gap. In our tests on 44 magnetic insulators of 3d metals, HSE06 missed the measured gap, mostly an edge of absorption, by 0.7 eV on average, and was usually too wide.", "The remaining notes are on the crystal's structure and ground state.", "In our tests on oxides of divalent Mn or Ni, the gap in r²SCAN with a U was mostly too narrow, by up to 1.8 eV.", "r²SCAN+U can choose the wrong magnetic order, or give one to a crystal that really has none."], "caution": "The crystal's structure or ground state is in some doubt; see the notes after the results.", "values": {"refractive_index_at_long_wavelengths": 1.94, "electronic_permittivity": 3.75, "refractive_index_at_589_nm": 1.97, "refractive_index_at_589_nm_by_polarisation": {"along a": 1.98, "along b": 1.95, "along c": 1.98}, "birefringence_at_long_wavelengths": 0.03, "birefringence_at_589_nm": 0.029, "abbe_number": 37, "onset_of_direct_absorption_at_1_per_μm_eV": 5.0, "onset_above_band_gap_eV": 0.84, "onset_of_direct_absorption_at_10_per_μm_eV": 5.34, "direct_absorption_at_589_nm_per_μm": 0, "efficiency_of_an_ideal_solar_cell_0.5_μm_thick_by_direct_absorption_percent": 0.0}, "structure": {"cell": {"a": 5.929, "b": 11.277, "c": 8.177}, "sites": [["Ni", "4a", 0, 0, 0], ["Ni", "8e", 0.25, 0.1332, 0.25], ["As", "8f", 0, 0.1241, 0.6156], ["O", "8f", 0, 0.0021, 0.7487], ["O", "8f", 0, 0.2468, 0.7338], ["O", "16g", 0.2362, 0.1207, 0.5001]], "relaxed_in": "r²SCAN+U (U = 2.4 eV on Ni)", "starting_structure": "a measured one from the Crystallography Open Database"}, "ground_state": {"method": "r²SCAN+U", "program": "dft", "energy_above_hull_meV_per_atom": 0, "magnetic_order": "ferrimagnetic", "kind_of_order_is_decided_in_this_method": false}, "notes_on_the_results": {"notes": ["Every transition is moved up by 1.15 eV, which makes the least direct gap 4.28 eV, as in HSE06. The band gap in HSE06 is 4.16 eV, and without phonons nothing is absorbed between the two.", "The transition across r²SCAN+U's least direct gap, at Γ, is forbidden or nearly so: its Kane energy 2|p|²/m is under 0.01 eV. The first transition at that point whose mean Kane energy is 1 eV or more lies 0.77 eV higher.", "Direct absorption that is under 1 per μm, but can still matter in a thick piece, begins at the least direct gap of 4.28 eV.", "The polarisations' onsets lie close together: their spread, from where one reaches 1 per μm to where all do, is 0.07 eV.", "Up to 11 eV, the mean ε₂, smoothed, has a peak of 3.3 at 6.0 eV.", "The remaining notes are on the crystal's structure and ground state.", "The magnetic order is undecided, since the lowest states are too close to rank with confidence."]}, "run_times": {"this_property": ["HSE06 single point with band energies (26 atoms, 32 k-points, bands at 1 k-point, spin-polarised): 2.3 min on 16 vCPUs (AMD EPYC).", "r²SCAN+U single point with independent-particle optics, 2 runs (26 atoms, 160 k-points, spin-polarised): 3.9 min (1 k-point for the optics, 68 empty bands) and 54 min (96 empty bands) on 4 vCPUs.", "Together these used 4.5 vCPU-hours."]}}